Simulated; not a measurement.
{"material": "amorphous SiO₂/largely crystalline HfO₂ with an oxide layer of 75% Te and 25% Zr", "family": "dipole layers between amorphous silica and largely crystalline hafnia", "design": {"dopant": "Te", "codopant": "Zr", "share": 25}, "added_cations_1e14_per_cm2": {"Te": 5.44, "Zr": 1.81}, "method": "Learned potentials made this structure. NEP89 quenched the two films, and PET-MAD relaxed them, and then, with every mass set to 25 u, melted the middle of the stack at 5000 K, held it at 3200 K for 4.5 ps, cooled it to 1400 K in 9 ps and then to 100 K, and relaxed it. r²SCAN in our DFT code at 500 eV (PAW, Γ point, dipole correction) then relaxed it for up to 12 steps, towards 0.12 eV/Å. Atoms tagged 0 stayed where the potentials put them, and those tagged 2 moved as one body. The undoped stacks' and crystalline oxides' values were calculated beforehand in our DFT code, with the same PAW files. A threshold shift is the vacuum step of a blank, which is the same stack with a layer of HfO₂, less this stack's. Each film's order is measured by the strongest Bragg peak of its outermost 12 cations, which is 1 in a perfect crystal. With only that many atoms, even a glass has a sizeable peak by chance. They are mostly atoms that are held during the melt, so either film can be less ordered nearer the layer. A cell counts only if a chain of bonds to oxygen joins the silica to the hafnia. By our own rule, a bond is within 1.25 times the sum of two covalent radii, or 3.1 Å for Ag, Cd, Hg, Tl, Pb, Bi and Po. This test wasn't applied to the blank's cells, or to those of the check against measurements.", "check_against_measurements": {"summary": "This method missed its check against measured shifts twice. At first, against the stack with no layer, only three of La, Al, Y, Mg and Sc had the right sign, where four were asked. The blank was brought in after that, and Ti, Ta, Sr and three lanthanides were tried, the last with Y standing in for them in the melt. Differences between layers were then 0.32 V off (root mean square), where 0.25 was allowed and predicting no change gives 0.44. Against the blank, ten of the 11 shifts were too negative, and two of the three measured as positive weren't reproduced. The most negative shift was about twice the largest reported for it, and for the four new elements with negative measured shifts, differences were no better than predicting none. So the check supports a large change's direction, and not its size. Most measured doses are unknown, and two values are inferred from abstracts. The other elements, and the gap, thickness and energy, are unchecked.", "properties": {"threshold shift": {"bar": "missed, with differences between layers 0.32 V off, where 0.25 was allowed and predicting no change gives 0.44, and two of three measured positive shifts not reproduced", "least_change_taken_as_resolved": "0.75 V"}}}, "limits": "There is no silicon channel, gate metal or fixed charge, and the layer was put at the interface by hand. The potentials have no explicit long-range electrostatics. PET-MAD's energies favour large dipoles more than r²SCAN's do, so it probably exaggerates differences between layers. The slab's free faces can set its gap. The melt's height is fixed by an assumed volume for each oxide, which the added thickness mostly repeats.", "zero_of_the_shifts": "The blank only adds HfO₂ to HfO₂, which should shift nothing, yet its vacuum step lies 0.26 ± 0.05 V from that of the stack with no layer, for an unknown cause. So the zero of these shifts is unsure by about that much, and those from the blank were mostly more negative than the measured ones.", "cells": 121, "threshold_shift_V": {"mean": -0.68, "standard_error": 0.069}, "added_thickness_angstrom": {"mean": 3.332, "standard_error": 0.025}, "slab_gap_r2SCAN_plus_HSE06_opening_eV": {"mean": 4.17, "standard_error": 0.1}, "energy_per_cation_from_crystalline_oxide_eV": {"mean": -0.147, "standard_error": 0.037}, "single_cells_shifts_V": [-0.73, -1.24, -1.06, -0.56, -0.77, -1.8, -0.97, 0.17, -1.0, -0.68, -0.14, -1.15, -1.12, -1.35, -0.9, -1.28, 0.32, -1.5, -0.59, 0.07, -0.96, -0.87, -0.99, -1.87, -0.94, -1.22, -2.05, -0.98, -1.12, -0.09, -0.13, -1.94, -1.27, 0.33, -0.33, -1.53, 0.12, -1.58, -1.06, -0.56, -0.33, -1.21, 0.1, -1.43, 1.0, -0.48, -1.07, 0.57, -0.47, 0.44, -0.06, -0.04, -0.24, 0.27, -0.95, -0.85, 0.0, -1.93, -0.83, -1.97, -0.64, -0.58, -0.23, 0.52, -0.36, 0.9, -0.19, 2.17, -0.75, -1.97, -0.72, -1.33, -1.9, -0.3, -1.03, -1.22, 0.35, -0.82, -0.15, -0.46, -1.2, -0.47, -1.08, 0.52, -1.82, -0.67, -0.13, -0.11, 0.3, -0.6, -1.84, -0.53, -0.65, -1.63, -1.54, -1.12, -0.83, -0.84, 0.72, -1.15, -1.02, -0.63, -2.82, -1.07, -0.56, -0.74, -0.73, -0.3, -0.06, -0.33, -1.54, 0.66, -0.46, -1.92, -0.23, -0.9, -0.35, -0.41, -0.46, -0.37, 0.1], "report": "Means over 121 cells, each ± its standard error. Learned potentials melted, quenched and relaxed them, and r²SCAN relaxed their middles further.\nLeft out: 5 because no chain of bonds joined the silica to the hafnia; 2 because the gap was under 0.2 eV.\nThreshold shift from the blank: −0.68 ± 0.07 V. Single cells scatter by 0.76 V, with quartiles of −1.12, −0.72 and −0.23 V.\nThat is a dipole of −0.25 ± 0.03 D for each added cation, counted positive where the hafnia's side is positive.\nFrom the stack with no layer, the shift would be −0.41 ± 0.07 V. The check against measurements didn't settle which zero is better.\nFormal ionic charges on the same atoms, with no electronic screening, would give −7.49 ± 0.53 V from the blank.\nIn 2 of the cells, HSE06 at fixed atoms moves the shift by −0.05 ± 0.00 V. That isn't included.\nNo measured shift was compared for Te.\nNo measured shift was compared for Zr.\nTe: effective coordination number 3.3, with Te–O bonds of 1.92 Å. Of its oxygens, 26% also bind Si and 50% Hf. Its depths have a standard deviation of 1.8 Å.\nZr: effective coordination number 5.3, with Zr–O bonds of 2.08 Å. Of its oxygens, 22% also bind Si and 56% Hf. Its depths have a standard deviation of 2.2 Å.\nAgainst the stack with no layer, Si–O–Si bridges change by −0.3 ± 0.2 a cell, and oxygens on just one Si by +0.7 ± 0.4. Against the blank, whose HfO₂ itself opens about two bridges, they change by +1.7 ± 0.2 and −3.3 ± 0.4.\nIn 17 of the 121 cells in the mean, cutting 3 bonds or fewer would part the two films. The other 104 have a mean shift of −0.65 ± 0.08 V.\nThe outermost cations' strongest Bragg peak has a median of 1.00 in the hafnia and 0.58 in the silica.\nThickness added to the stack with no layer: +3.33 ± 0.03 Å. The melt was held 3.27 Å taller, by an assumed 45.0 Å³ for each added cation with its oxygen, so this thickness mostly repeats an input.\nGap of the whole slab: 4.17 ± 0.10 eV, against 5.11 in the blank. It is r²SCAN's mean of 3.20 eV, plus the 0.97 eV that HSE06 adds in 2 of the cells.\nIn r²SCAN the highest filled state lies 87% on O, 8% on Te, with 36% in the two unmelted outer layers. In r²SCAN the lowest empty state lies 47% on Te, 44% on O, with 2% in the two unmelted outer layers. A state's shares are as our DFT code divides it among the atoms, and another division would give other shares.\nEnergy to take in a cation from TeO₂ (space group 61, relaxed in r²SCAN in VASP) and ZrO₂ (space group 14, relaxed in r²SCAN in VASP): −0.15 ± 0.04 eV. It includes what the fast quench leaves in the glass.\nr²SCAN's root mean square force on the melted atoms was 0.27 eV/Å before it relaxed them. The largest force left in a cell has a median of 0.10 eV/Å, and is at most 1.11.", "run_times": ["melt and quench of 2 cells with the learned potential PET-MAD, 64 runs (168 atoms): 2,189 to 7,628 s each on 4 vCPUs (AMD EPYC, Intel Xeon).", "r²SCAN relaxation in our DFT code, 128 runs (168 atoms): 124 to 956 s each on 16 vCPUs (AMD EPYC, Intel Xeon).", "HSE06 single point in our DFT code, 2 runs (168 atoms): 392 to 545 s each on 16 vCPUs (AMD EPYC)."]}